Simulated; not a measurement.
{"formula": "Ag2In2GeSe6", "space_group": "Cc", "property": "relaxed structure and ground state", "method": {"name": "r²SCAN+D4", "program": "dft", "in_general": "The crystal is relaxed with density functional theory in a plane-wave PAW code, using r²SCAN+D4, with spin. That is r²SCAN, a meta-GGA functional, with the D4 correction for dispersion forces. DFT starts from a learned potential's guess (PET-MAD or PET-OMat) where that lies near the starting structure, and from the starting structure too where the guess goes far. A few collinear magnetic orders are tried wherever a moment survives, and the relaxation keeps the starting symmetry unless such an order lowers it. All this is at 0 K, for perfectly ordered crystals, without zero-point energy, spin–orbit coupling or a Hubbard U. D4 adds an attraction between pairs of atoms, whose strength goes by their elements, their numbers of neighbours and their estimated charges, and a term for triples. For many elements the pairs' strength can change abruptly with the number of neighbours, which put steps of up to 40 meV per atom in the energies of their measured crystals as we scaled the cells. Such steps turned up with Be, Na, Mg, K, Ca, Cr, Mn, Fe, Co, Ni, Rb, Sr, Tc, Ru, Pd, In, Sn, Cs, Ba, Eu, Re, Os, Tl and Pb, though seldom with some of them. Smaller ones, of up to about 7 meV per atom, also turned up with some of the other elements, most often Mo and W."}, "notes": ["The dispersion term of r²SCAN+D4 can change abruptly with an atom's number of neighbours. As we scaled measured crystals' cells, this put steps of up to 8 meV per atom in the energies of some with In. We didn't check this crystal or its elements' references for such a step. One could make its cell and energy wrong."], "values": {"volume_Å3_per_atom": 26.3, "density_g_per_cm3": 5.69, "formation_energy_eV_per_atom": -0.463, "band_gap_eV": 0.83, "least_direct_gap_eV": 0.83, "magnetic_order": "none"}, "structure": {"cell": {"a": 12.794, "b": 7.535, "c": 12.74, "beta": 109.59}, "sites": [["Ag", "4a", 0, 0.0912, 0], ["Ag", "4a", 0.203, 0.2891, 0.6633], ["In", "4a", 0.0212, 0.4059, 0.3087], ["In", "4a", 0.3405, 0.0635, 0.0069], ["Ge", "4a", 0.2737, 0.2353, 0.2493], ["Se", "4a", 0.0124, 0.2605, 0.4922], ["Se", "4a", 0.1959, 0.0097, 0.8064], ["Se", "4a", 0.1973, 0.2648, 0.0564], ["Se", "4a", 0.2277, 0.4857, 0.3341], ["Se", "4a", 0.3934, 0.233, 0.6205], ["Se", "4a", 0.4659, 0.2452, 0.2956]], "relaxed_in": "r²SCAN+D4", "starting_structure": "a measured one from the Crystallography Open Database", "before_relaxation": {"space_group": "Cc", "cell": {"a": 12.692, "b": 7.492, "c": 12.644, "beta": 109.5}, "sites": [["Ag", "4a", 0, 0.089, 0], ["Ag", "4a", 0.2027, 0.2947, 0.6597], ["In", "4a", 0.0205, 0.408, 0.3071], ["In", "4a", 0.3399, 0.0632, 0.0055], ["Ge", "4a", 0.2725, 0.2355, 0.2483], ["Se", "4a", 0.0091, 0.2639, 0.4894], ["Se", "4a", 0.1941, 0.0089, 0.8058], ["Se", "4a", 0.1966, 0.2661, 0.0553], ["Se", "4a", 0.2254, 0.4864, 0.3328], ["Se", "4a", 0.3925, 0.23, 0.62], ["Se", "4a", 0.4647, 0.2465, 0.294]]}}, "measured": ["Measured at an unlisted temperature: a = 12.692 Å, b = 7.492 Å, c = 12.644 Å and β = 109.50° (Krykhovets et al., Journal of Alloys and Compounds, 1999; COD 1509808). The relaxed volume is 2.1% larger. In the measured cell, the relaxed fractional coordinates put every atom within 0.06 Å of its measured place."], "notes_on_the_results": {"notes": ["Relaxed Ag₂In₂GeSe₆: space group Cc, 22 atoms in the primitive cell, 26.30 Å³ per atom, 5.69 g/cm³", "Neighbours: Ag1 has 5 Se (4 at 2.66 to 2.78 and 1 at 3.47 Å) [distorted AgSe₅ trigonal bipyramid; 1 more Se at 3.94 Å]. Ag2 has 4 Se at 2.68 to 2.81 Å [AgSe₄, with angles of 88 to 122°]. In1 and In2 have 4 Se at 2.61 to 2.64 Å [InSe₄, with angles of 90 to 120°]. Ge has 4 Se (3 at 2.33 and 1 at 2.34 Å) [GeSe₄ tetrahedron, angles 105 to 118°]. Se1 and Se5 have 2 In at 2.62 to 2.63 Å and 2 Ag at 2.66 to 2.72 Å. Se2, Se3 and Se6 have 1 Ge at 2.33 Å, 1 In at 2.61 to 2.64 Å and 1 Ag at 2.72 to 2.81 Å. Se4 has 1 Ge at 2.34 Å, 1 In at 2.62 Å and 2 Ag at 2.69 and 3.47 Å. The shortest In–Ge distance is 3.70 Å, Ag–Ge 3.75 Å, In–In 3.95 Å and Ag–Ag 3.96 Å.", "Formation energy: −0.463 eV per atom, from fcc Ag (space group Fm-3m), fcc In (space group Fm-3m, not its usual form), Ge (space group Fd-3m) and trigonal Se (space group P3_121).", "Magnetism: no moments survive from a start with parallel spins.", "Band gap (r²SCAN+D4): 0.83 eV, direct, at Γ."]}, "run_times": {"this_calculation": ["The learned potential PET-MAD, first guess at the structure, which DFT may not use (22 atoms): 12 s on 4 vCPUs (Intel Xeon).", "r²SCAN+D4 single point (22 atoms, 18 k-points, spin-polarised): 62 s on 4 vCPUs (AMD EPYC).", "r²SCAN+D4 single point, 2 runs (22 atoms): 23 s (64 k-points) and 31 s (120 k-points) on 16 vCPUs (AMD EPYC).", "r²SCAN+D4 relaxation (22 atoms, 32 k-points, 7 steps): 25 s on 16 vCPUs (AMD EPYC).", "r²SCAN+D4 single point with band energies, 2 runs (22 atoms, 48 k-points): 26 s (bands at 5 k-points) and 46 s (bands at 87 k-points) on 16 vCPUs.", "Together these used 45 vCPU-minutes."]}}